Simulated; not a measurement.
{"formula": "Ti3VN4", "space_group": "Pm-3m", "property": "magnetocrystalline anisotropy and orbital moments", "method": {"name": "r²SCAN with spin–orbit coupling, by second variation with a local stand-in for r²SCAN's exchange–correlation kernel in the spins' response", "program": "dft", "known_error": "We haven't tested its orbital moments against measurements."}, "notes": ["In the calculated order, spins are opposed in all of the V–V pairs at 4.22 Å and in none at 5.97 Å. The real crystal's pattern can be another.", "Orbital moments are means over a site's atoms, within atomic spheres, in second variation, and positive where parallel to the atom's spin.", "The finest k-mesh has 343 points, with 91 empty bands and a smearing of 0.1 eV.", "The remaining notes are on the crystal's structure and ground state.", "r²SCAN can give a metal moments that are too large, or that the real one lacks, and can choose the wrong order."], "structure": {"cell": {"a": 4.22}, "sites": [["Ti", "3c", 0, 0.5, 0.5], ["V", "1a", 0, 0, 0], ["N", "1b", 0.5, 0.5, 0.5], ["N", "3d", 0.5, 0, 0]], "relaxed_in": "r²SCAN", "starting_structure": "an ordered model of a disordered alloy, made by putting other elements into a structure from the Materials Project or the Crystallography Open Database and relaxing it with the learned potential PET-OMat"}, "values": {"anisotropy_constant_MJ_per_m3": null, "orbital_moments_μB": {"spins along a": {"V": -0.02}}}, "ground_state": {"method": "r²SCAN", "program": "dft", "energy_above_hull_meV_per_atom": 1, "magnetic_order": "antiferromagnetic"}, "notes_on_the_results": {"notes": ["Spin–orbit coupling is added to the collinear state by second variation. In r²SCAN the spin moments within atomic spheres are V ±1.54 μB.", "The crystal and its order are cubic, so to second order in the coupling no direction is favoured. The fourth-order constant that is left isn't calculated. In a metal it is usually some hundredths of a MJ/m³, but can be much more where an atom has a large orbital moment."]}, "run_times": {"this_property": ["r²SCAN single point with force-theorem magnetic anisotropy (16 atoms, 7×7×7 k-mesh, spin-polarised): 14 s on 16 vCPUs (AMD EPYC)."]}}